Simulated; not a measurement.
{"formula": "La2Pd6AuB", "space_group": "C2/m", "property": "optical response and colour of a metal", "method": {"name": "r²SCAN", "program": "dft", "known_error": "In our tests on 21 metals, its reflectance near 633 nm missed the measured one by 4 percentage points in the median, but by 19 to 28 in copper, TiN and AuAl₂, and in an earlier test by 38 in VN."}, "notes": ["The spectrum is that of independent particles, without local fields or spin–orbit coupling. The free electrons' damping isn't calculated, but taken as 0.1 eV. The transitions between bands are smeared by 0.1 eV, and their lifetimes, which would smooth peaks and dips, are left out.", "A reflectance is a flat surface's at normal incidence, and the colour is that of its mirror reflection in daylight. They and ε are means over polarisations. The film is free-standing and has that mean ε, and the sunlight is AM1.5G. The sphere is far smaller than the wavelength, and a value for a range is a mean over photon energy.", "r²SCAN misplaces the f levels of La, so the transitions from or to them are unreliable.", "The lowest plasmon is taken as the first energy at which ε₁ rises through zero with an ε₂ under 2, or under 5 if that zero is sharp. The strongest peak of energy loss can lie far higher. Over 8 eV ε₁ often grazes zero, so the plasmon can be many eV wide, and another zero could have counted. Its energy hasn't been tested against measurement."], "values": {"unscreened_plasma_energy_of_free_electrons_eV": 2.81, "least_unscreened_plasma_energy_over_polarisations_eV": 2.65, "polarisation_of_plasmon_and_onset": "in the direction in which the crystal conducts best", "lowest_plasmon_eV": 8.91, "interband_onset_eV": null, "reflectance_percent": {"450 nm": 46, "550 nm": 49, "633 nm": 53, "650 nm": 54}, "permittivity_at_633_nm": {"ε1": -0.89, "ε2": 17}, "interband_ε2": {"0.5 eV": 69, "0.75 eV": 43, "1 eV": 26, "1.25 eV": 23, "1.5 eV": 24, "2 eV": 16, "3 eV": 11, "5 eV": 7.4}, "plasmonic_quality_−ε1/ε2_at_633_nm": 0.05, "colour_CIELAB": {"L*": 76, "a*": 2, "b*": 4, "C*": 4}, "sunlight_absorbed_by_an_opaque_piece_percent": 46, "daylight_through_a_10_nm_film_percent": 30, "width_of_hyperbolic_range_eV": 0.0, "absorption_of_a_small_sphere_in_water_um2_per_um3": {"400 to 700 nm": 19, "700 to 1350 nm": 5.6}, "mean_interband_ε2_from_800_to_2500_nm": 34}, "structure": {"cell": {"a": 9.766, "b": 5.726, "c": 7.467, "beta": 114.28}, "sites": [["La", "4i", 0.264, 0, 0.8242], ["Pd", "4i", 0.2786, 0, 0.2999], ["Pd", "8j", 0.0439, 0.243, 0.3343], ["Au", "2a", 0, 0, 0], ["B", "2d", 0, 0.5, 0.5]], "relaxed_in": "r²SCAN", "starting_structure": "a calculated one from the Alexandria database"}, "ground_state": {"method": "r²SCAN", "program": "dft", "energy_above_hull_meV_per_atom": 34, "magnetic_order": "none"}, "notes_on_the_results": {"notes": ["The free electrons' plasma energy is 2.81 eV (2.9 nearly perpendicular to the ab plane, 2.8 along b and 2.6 at 3° from a). The plasmon is given for light polarised in the direction in which the crystal conducts best. That polarisation's ε₁ first rises through zero at 0.24 eV, but with an ε₂ of 137 that is too damped to count as a plasmon. The lowest zero that is sharp, or has little loss, is the plasmon at 8.91 eV.", "Up to 8 eV, the mean ε₂ of the transitions between bands has a local peak of 76 at 0.4 eV. For light polarised in the direction in which the crystal conducts best, the ε₂ of the transitions between bands is already over 1 at 0.3 eV, the lowest energy that is looked at, so no onset is given. A clear window, in which it stays under 1 just above the plasmon, is looked for only where the plasmon lies under 5 eV.", "At 633 nm, by axis, ε is −5.8 + 13i at 36° from c, 1.4 + 19i at 12° from a and 1.7 + 17i along b. Depending on the polarisation, the reflectance runs from 50 to 57%, a contrast of 8 points by the unrounded values.", "The absorption of a small sphere of it in water has no strong, clear peak between 0.5 and 5 eV, but rises to 66 μm² per μm³ by 5 eV. The sphere's plasmon needs ε₁ near −3.5 and a small ε₂.", "From 0.3 eV, the lowest energy that is looked at, to 3.46 eV, ε₁ is negative for one polarisation and positive for another, and that is the widest of several such stretches. But to count as hyperbolic it has to be larger in size than ε₂ in both, and no such range is 0.05 eV wide. Within that stretch it comes nearest at 1.16 eV, where ε is −13 + 20i nearly perpendicular to the ab plane and 13 + 26i at 10° from a."]}, "run_times": {"this_property": ["r²SCAN single point with independent-particle optics (10 atoms, 320 k-points, 160-point k-mesh for the optics, 187 bands, k·p interpolation between the k-points): 68 s on 16 vCPUs (AMD EPYC)."]}}